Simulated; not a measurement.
{"formula": "AgAlTeS", "space_group": "I2_12_12_1", "property": "Seebeck coefficient against doping and temperature", "of": {"carriers": "holes"}, "method": {"name": "Boltzmann equation at a constant relaxation time, on r²SCAN's bands with spin–orbit coupling and without rVV10", "program": "The DFT code and BoltzTraP2 26.3.1", "known_error": "In our only tests with gaps over 1 eV in r²SCAN, on three oxides and TiCoSb, whose gaps reach 2.2 eV, it fell short of all 14 measured coefficients, typically by a third."}, "notes": ["BoltzTraP2 interpolated the bands from 179 k-points that symmetry leaves distinct, and misses further points near the edges by about 1 meV.", "Each mass is that of one parabolic band with as many holes and the same conductivity or Seebeck coefficient.", "The values without an axis are for grains of all orientations side by side.", "While one sign of carrier conducts, the coefficient depends on how the relaxation time changes with energy, and not on its length. The second set of values has scattering in proportion to the density of states, which in doped crystals missed measurements by more, nearly always falling short, and sometimes had the wrong sign.", "Doping only moves the Fermi level in the static crystal's bands, which is crude at 10²¹ per cm³. Phonon drag and polarons are left out, and whether the crystal can be so doped or so heated isn't calculated.", "The remaining notes are on the crystal's structure and ground state.", "r²SCAN+rVV10 puts Cu's and Ag's filled d levels too high, so such a compound's gap is typically 0.6 to 1.1 eV too narrow, and can close."], "caution": "Some of these results are doubtful; see the notes after them.", "values": {"net_doping_per_cm3": [1e+18, 1e+19, 1e+20, 1e+21], "seebeck_coefficient_microvolt_per_K": {"300 K": [455, 265, 132, 90], "600 K": [636, 441, 266, 137], "900 K": [730, 532, 340, 170]}, "seebeck_coefficient_with_scattering_by_density_of_states_microvolt_per_K": {"300 K": [378, 187, 35, -7], "600 K": [499, 303, 121, 11], "900 K": [584, 390, 198, 50]}, "seebeck_coefficient_by_axis_microvolt_per_K": {"a": {"300 K": [455, 264, 129, 84], "600 K": [630, 434, 260, 132], "900 K": [725, 528, 336, 168]}, "b": {"300 K": [462, 277, 197, 128], "600 K": [724, 528, 349, 176], "900 K": [785, 587, 391, 196]}, "c": {"300 K": [454, 262, 115, 54], "600 K": [597, 401, 222, 96], "900 K": [684, 487, 295, 132]}}, "conductivity_over_relaxation_time_1e18_per_ohm_m_s": {"300 K": [0.041, 0.4, 3.3, 21], "600 K": [0.027, 0.27, 2.5, 18], "900 K": [0.019, 0.19, 1.8, 15]}, "conductivity_over_relaxation_time_by_axis_1e18_per_ohm_m_s": {"a": {"300 K": [0.058, 0.57, 4.6, 28], "600 K": [0.037, 0.37, 3.3, 23], "900 K": [0.026, 0.25, 2.4, 20]}, "b": {"300 K": [0.015, 0.14, 1.2, 19], "600 K": [0.015, 0.15, 1.6, 18], "900 K": [0.015, 0.15, 1.5, 15]}, "c": {"300 K": [0.05, 0.49, 4.0, 16], "600 K": [0.028, 0.28, 2.4, 13], "900 K": [0.016, 0.16, 1.5, 10]}}, "undoped_seebeck_coefficient_microvolt_per_K": {"900 K": -576}, "undoped_seebeck_coefficient_with_scattering_by_density_of_states_microvolt_per_K": {"900 K": -818}, "undoped_seebeck_coefficient_by_axis_microvolt_per_K": {"a": {"900 K": -450}, "b": {"900 K": -618}, "c": {"900 K": -652}}, "undoped_conductivity_over_relaxation_time_1e18_per_ohm_m_s": {"900 K": 0.00064}, "undoped_conductivity_over_relaxation_time_by_axis_1e18_per_ohm_m_s": {"a": {"900 K": 0.00061}, "b": {"900 K": 0.0006}, "c": {"900 K": 0.00069}}, "undoped_carriers_of_each_sign_per_cm3": {"900 K": 5200000000000000.0}, "fermi_level_below_the_valence_band_top_eV": {"300 K": [-0.07, -0.01, 0.09, 0.21], "600 K": [-0.23, -0.11, 0.02, 0.18], "900 K": [-0.43, -0.25, -0.07, 0.14]}, "conductivity_mass_in_electron_masses": {"300 K": [0.69, 0.7, 0.86, 1.3], "600 K": [1.0, 1.1, 1.1, 1.6], "900 K": [1.5, 1.5, 1.5, 1.9]}, "seebeck_mass_in_electron_masses": {"300 K": [0.74, 0.77, 1.1, 3.2], "600 K": [1.5, 1.5, 1.8, 2.7], "900 K": [2.1, 2.1, 2.2, 2.4]}, "highest_power_factor_over_relaxation_time_1e10_W_per_m_K2_s": {"300 K": 17, "600 K": 34, "900 K": 43}, "doping_at_that_power_factor_per_cm3": {"300 K": 9e+20, "600 K": 9e+20, "900 K": 1e+21}, "seebeck_coefficient_at_that_power_factor_microvolt_per_K": {"300 K": 96, "600 K": 142, "900 K": 170}, "with_a_coefficient_of_at_least_100_microvolt_per_K": {"highest_power_factor_over_relaxation_time_1e10_W_per_m_K2_s": {"300 K": 17}, "doping_at_that_power_factor_per_cm3": {"300 K": 8e+20}, "seebeck_coefficient_at_that_power_factor_microvolt_per_K": {"300 K": 100}}, "gap_of_these_bands_eV": 1.46}, "structure": {"cell": {"a": 5.844, "b": 6.264, "c": 11.018}, "sites": [["Ag", "4c", 0, 0.25, 0.0933], ["Al", "4c", 0, 0.25, 0.6125], ["Te", "4a", 0.2596, 0, 0.25], ["S", "4b", 0.25, 0.5547, 0]], "relaxed_in": "r²SCAN+rVV10", "starting_structure": "a calculated one from the Open Quantum Materials Database"}, "ground_state": {"method": "r²SCAN+rVV10", "program": "dft", "energy_above_hull_meV_per_atom": 66, "magnetic_order": "none"}, "notes_on_the_results": {"notes": ["The bands have a gap of 1.46 eV, against a gap of 1.48 eV without spin–orbit coupling.", "Within 0.3 eV of their top, the valence bands have maxima at the zone-boundary point k = (0, 0, 1) (one valley), at Γ (one valley, 0.15 eV lower), at the zone-boundary point k = (0.5, 0.5, 0) (one valley, in one spin–orbit branch, 0.17 eV lower) and at the zone-boundary point k = (0.5, 0.5, 0) (2 valleys, in one spin–orbit branch, 0.17 eV lower). Here k is in the reciprocal axes of the conventional cell. Valleys with a barrier of under 15 meV between them count as one. Where the coupling parts the spins, a valley that is named for a point may lie beside it.", "The undoped values hang on the gap, and the coefficient above all on the assumption that electrons and holes have the same relaxation time. At 900 K they hold only for a perfect crystal, since a real one's defects can outnumber so few carriers. At 900 K the coefficient can be tens of μV/K off, since the sums count no state over 18 kT from the Fermi level. At 300 and 600 K the gap is too wide for the sums to give them.", "The highest power factor is sought among the dopings of 10¹⁷ to 10²¹ per cm³ that give the coefficient the carriers' own sign, and leave the Fermi level within 0.5 eV of the gap. At 900 K it is still rising at one of those limits. At 300 K its coefficient is under 100 μV/K in size, so the carriers' own conduction of heat would leave a poor thermoelectric."]}, "run_times": {"this_property": ["r²SCAN single point, 2 runs (8 atoms): 8 s (48 k-points) and 12 s (200 k-points) on 4 vCPUs (AMD EPYC).", "r²SCAN single point with band energies, 3 runs (8 atoms, 48 k-points): from 8 s (bands at 15 k-points) to 18 s (bands at 76 k-points) on 4 vCPUs (AMD EPYC), summing to 35 s.", "r²SCAN+SOC single point with band energies, 3 runs (8 atoms, 48 k-points): from 13 s (bands at 40 k-points) to 26 s (bands at 120 k-points) on 16 vCPUs (AMD EPYC), summing to 54 s.", "BoltzTraP2, band interpolation and Boltzmann transport (8 atoms, 10 bands, 179 irreducible k-points): 6 s on 4 vCPUs (AMD EPYC).", "BoltzTraP2, band interpolation and search for valleys (8 atoms, 10 bands, 179 irreducible k-points): 2 s on 4 vCPUs (AMD EPYC).", "Together these used 19 vCPU-minutes."]}}